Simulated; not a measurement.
{"material": "amorphous Ge₀.₈Si₀.₂O₂ on Si", "family": "amorphous insulators on silicon, germanium and other cubic channels", "design": {"channel": "Si", "host": "Ge", "guest": "Si", "share": 0.2, "nitrogen": 0}, "what": "one cell of amorphous Ge₀.₈Si₀.₂O₂", "formula": "Ge32O80Si8", "method": "Quenched from the melt with the learned potential PET-MAD, which also gave the vibrations, and relaxed with its cell in r²SCAN (our DFT code). The gap with vibrations is from one snapshot, so its difference from the gap at rest is noisy. A gap is at Γ. It passes over one filled level for every 20 anions, and up to as many empty ones that are spread over fewer than ten atoms. The optical permittivity is from r²SCAN in VASP.", "check_against_measurements": {"summary": "This method failed its check, against internal photoemission from one group on 12 channels and photoemission from seven groups on silicon. Between channels, a change in the insulator's conduction edge over the channel's valence edge was 0.68 eV off (root mean square), where 0.5 was allowed and predicting no change gives 0.70. A change of insulator was 0.69 eV off for electrons, against 0.64, and 0.87 for holes, against 0.92. Without silica, both were about twice as far off as predicting no change. Against internal photoemission, the conduction edges of insulators other than silica lay 0.5 eV too low on silicon, on average, and 0.5 eV too high on germanium. Barriers for holes were 0.7 eV too high on average, and Al₂O₃'s and HfO₂'s on silicon 0.9 to 2.3 eV too high. Nine of the alloy channels weren't compared, SiGe among them. The channel's gap, which the barrier for electrons subtracts, is unchecked, as are the density, the permittivity and the bonds.", "properties": {}}, "caveats": ["By our own rule, a cell is partly crystallised if its cations' strongest Bragg peak is over half a perfect crystal's. Glassy ones have 0.15 to 0.4 of it, and some lie between.", "The hybrid's gaps of these glasses can miss those of real films by about 2 eV either way. Silica's is 9.9 eV against a measured 8.9 (Afanas'ev and Stesmans, 2000)."], "quench_ps": 14.1, "partly_crystallised": false, "density_g_cm3": 3.212, "optical_permittivity_zz": 2.41, "gap_ev": {"r2scan": 3.934, "hse06": 5.143, "dielectric_dependent_pbe0": 7.672, "dielectric_dependent_pbe0_with_vibrations": 7.33}, "cations": {"Ge": {"anions_around": 4.031, "median_bond_angstrom": 1.746}, "Si": {"anions_around": 4.0, "median_bond_angstrom": 1.624}}, "largest_force_left_ev_angstrom": 0.057, "structure_from_learned_potential": {"lattice_angstrom": [[12.552, 0.0, 0.0], [0.0, 12.552, 0.0], [0.0, 0.0, 12.552]], "sites_fractional": [["O", 0.9924, 0.5434, 0.1524], ["O", 0.1016, 0.6247, 0.3053], ["O", 0.8704, 0.6369, 0.7974], ["O", 0.4389, 0.4175, 0.4303], ["Ge", 0.4518, 0.4121, 0.9233], ["O", 0.2352, 0.7279, 0.7237], ["Ge", 0.2006, 0.5938, 0.3965], ["O", 0.8443, 0.3671, 0.7517], ["Ge", 0.106, 0.6204, 0.1671], ["O", 0.6164, 0.7359, 0.0939], ["O", 0.4897, 0.3032, 0.8455], ["O", 0.6952, 0.7214, 0.8784], ["Ge", 0.9392, 0.9489, 0.4777], ["O", 0.0623, 0.587, 0.7175], ["Ge", 0.5908, 0.0387, 0.997], ["O", 0.796, 0.8385, 0.2321], ["Ge", 0.8627, 0.2327, 0.7207], ["Ge", 0.4567, 0.1673, 0.8238], ["Ge", 0.3785, 0.9838, 0.4325], ["Ge", 0.2375, 0.8454, 0.7957], ["O", 0.3384, 0.1515, 0.8956], ["O", 0.5942, 0.3652, 0.2009], ["Si", 0.8034, 0.1644, 0.3146], ["Ge", 0.732, 0.3722, 0.2107], ["O", 0.4247, 0.8363, 0.1453], ["Ge", 0.4987, 0.5157, 0.5101], ["O", 0.6869, 0.1337, 0.0266], ["O", 0.6069, 0.9588, 0.2196], ["Ge", 0.4079, 0.7292, 0.4016], ["O", 0.8047, 0.297, 0.9669], ["O", 0.6301, 0.5311, 0.4746], ["Ge", 0.2105, 0.2381, 0.2171], ["O", 0.7, 0.8821, 0.395], ["O", 0.0436, 0.6997, 0.8982], ["O", 0.8257, 0.0195, 0.5106], ["O", 0.3575, 0.8472, 0.4549], ["Si", 0.0398, 0.1364, 0.3717], ["Ge", 0.5376, 0.0347, 0.6284], ["O", 0.0967, 0.1864, 0.4774], ["O", 0.4127, 0.5239, 0.8534], ["O", 0.4996, 0.8161, 0.9029], ["O", 0.4368, 0.6418, 0.5058], ["Si", 0.017, 0.9065, 0.7116], ["Ge", 0.096, 0.7958, 0.9844], ["O", 0.0223, 0.0085, 0.3835], ["O", 0.9991, 0.2117, 0.7302], ["O", 0.4774, 0.0437, 0.0791], ["O", 0.7233, 0.1759, 0.4166], ["O", 0.2229, 0.8252, 0.933], ["O", 0.838, 0.6451, 0.0099], ["O", 0.9032, 0.0834, 0.9772], ["Ge", 0.8923, 0.527, 0.062], ["O", 0.67, 0.9244, 0.9863], ["O", 0.8279, 0.2156, 0.59], ["O", 0.2927, 0.282, 0.5358], ["O", 0.6583, 0.0985, 0.6102], ["O", 0.2184, 0.5662, 0.1001], ["O", 0.9236, 0.1887, 0.3562], ["O", 0.3576, 0.904, 0.7637], ["O", 0.7908, 0.0435, 0.2717], ["Si", 0.7188, 0.9367, 0.2757], ["Ge", 0.4133, 0.5688, 0.7217], ["O", 0.6024, 0.5699, 0.2445], ["O", 0.2509, 0.1788, 0.0952], ["Si", 0.7831, 0.6291, 0.8927], ["O", 0.3909, 0.4217, 0.1992], ["Ge", 0.4748, 0.8281, 0.7665], ["O", 0.7333, 0.5088, 0.8831], ["O", 0.0966, 0.0816, 0.8902], ["O", 0.989, 0.7816, 0.7095], ["O", 0.7836, 0.1514, 0.803], ["O", 0.5142, 0.7481, 0.3142], ["O", 0.4429, 0.6038, 0.13], ["O", 0.3072, 0.6597, 0.335], ["O", 0.0201, 0.9115, 0.9899], ["O", 0.7671, 0.4343, 0.3311], ["Ge", 0.2796, 0.4453, 0.123], ["Ge", 0.1819, 0.6211, 0.6543], ["Ge", 0.3141, 0.3563, 0.4195], ["Ge", 0.6914, 0.5485, 0.3515], ["O", 0.1641, 0.2794, 0.8792], ["O", 0.1746, 0.3645, 0.1668], ["O", 0.9401, 0.4612, 0.9471], ["Ge", 0.2614, 0.2388, 0.9703], ["Si", 0.9914, 0.6752, 0.7822], ["O", 0.7855, 0.4556, 0.1129], ["Ge", 0.8001, 0.7848, 0.3642], ["O", 0.78, 0.2431, 0.2162], ["Ge", 0.4708, 0.9594, 0.1913], ["O", 0.4971, 0.4868, 0.646], ["O", 0.2033, 0.1489, 0.6858], ["O", 0.0116, 0.9548, 0.5945], ["Ge", 0.5186, 0.4804, 0.1606], ["Si", 0.7561, 0.1254, 0.5317], ["O", 0.4515, 0.1289, 0.6902], ["Ge", 0.1169, 0.1784, 0.7913], ["O", 0.2168, 0.4548, 0.4], ["O", 0.3242, 0.372, 0.9956], ["O", 0.1591, 0.6442, 0.5191], ["O", 0.4637, 0.6985, 0.7172], ["O", 0.2696, 0.0508, 0.487], ["O", 0.139, 0.9271, 0.7476], ["O", 0.9131, 0.8177, 0.4402], ["Ge", 0.5022, 0.72, 0.1744], ["O", 0.548, 0.0739, 0.869], ["O", 0.3022, 0.2561, 0.3208], ["O", 0.2879, 0.5322, 0.6676], ["Ge", 0.7932, 0.1615, 0.9427], ["O", 0.9442, 0.9681, 0.7998], ["Ge", 0.2163, 0.1652, 0.5471], ["Ge", 0.6204, 0.7954, 0.9692], ["O", 0.1088, 0.1588, 0.264], ["O", 0.3922, 0.0105, 0.2948], ["O", 0.7847, 0.6494, 0.3721], ["Si", 0.9893, 0.0112, 0.9144], ["O", 0.5586, 0.9092, 0.6891], ["O", 0.5388, 0.4466, 0.021], ["O", 0.4944, 0.0218, 0.4968], ["O", 0.0978, 0.7482, 0.1137], ["Ge", 0.8283, 0.4053, 0.8833]]}, "structure_after_r2scan": {"lattice_angstrom": [[12.924, -0.031, 0.318], [-0.031, 12.474, -0.042], [0.318, -0.042, 12.286]], "sites_fractional": [["O", 0.0024, 0.5399, 0.1405], ["O", 0.0993, 0.6096, 0.3114], ["O", 0.8763, 0.6334, 0.8022], ["O", 0.4461, 0.4037, 0.4285], ["Ge", 0.4502, 0.4225, 0.9153], ["O", 0.2366, 0.7273, 0.7261], ["Ge", 0.2024, 0.5969, 0.3964], ["O", 0.8287, 0.3605, 0.7535], ["Ge", 0.1086, 0.6176, 0.1703], ["O", 0.6146, 0.739, 0.0871], ["O", 0.4791, 0.3198, 0.8226], ["O", 0.7045, 0.7235, 0.8764], ["Ge", 0.9375, 0.9395, 0.4738], ["O", 0.0675, 0.5801, 0.7303], ["Ge", 0.5902, 0.0466, 0.9929], ["O", 0.7968, 0.8438, 0.2188], ["Ge", 0.8662, 0.2276, 0.7299], ["Ge", 0.4611, 0.1799, 0.8179], ["Ge", 0.3846, 0.9857, 0.4388], ["Ge", 0.2333, 0.8503, 0.7925], ["O", 0.3442, 0.1575, 0.8905], ["O", 0.5995, 0.3599, 0.188], ["Si", 0.8108, 0.1644, 0.3153], ["Ge", 0.7302, 0.3703, 0.2128], ["O", 0.4295, 0.833, 0.143], ["Ge", 0.4876, 0.5152, 0.5029], ["O", 0.6903, 0.1238, 0.0416], ["O", 0.6087, 0.9568, 0.2131], ["Ge", 0.3969, 0.7307, 0.4016], ["O", 0.7944, 0.2981, 0.9779], ["O", 0.6089, 0.5653, 0.4668], ["Ge", 0.2165, 0.2372, 0.2187], ["O", 0.6962, 0.878, 0.3881], ["O", 0.0391, 0.695, 0.9127], ["O", 0.8236, 0.0079, 0.5041], ["O", 0.3679, 0.8494, 0.4722], ["Si", 0.0421, 0.1293, 0.3695], ["Ge", 0.5427, 0.037, 0.6242], ["O", 0.0953, 0.1775, 0.4775], ["O", 0.4172, 0.542, 0.8565], ["O", 0.4981, 0.7973, 0.8939], ["O", 0.4001, 0.6227, 0.4926], ["Si", 0.0215, 0.9036, 0.7129], ["Ge", 0.0895, 0.7973, 0.993], ["O", 0.0241, 0.0006, 0.3798], ["O", 0.9967, 0.2314, 0.7587], ["O", 0.4782, 0.0434, 0.0783], ["O", 0.7372, 0.1799, 0.4257], ["O", 0.2099, 0.8337, 0.9327], ["O", 0.8389, 0.6464, 0.0161], ["O", 0.9046, 0.0874, 0.9889], ["Ge", 0.8973, 0.5292, 0.0622], ["O", 0.6566, 0.9283, 0.9607], ["O", 0.8471, 0.1951, 0.5971], ["O", 0.2798, 0.2881, 0.5366], ["O", 0.6644, 0.0958, 0.6148], ["O", 0.2264, 0.5694, 0.1078], ["O", 0.9297, 0.1801, 0.3505], ["O", 0.3553, 0.9056, 0.7692], ["O", 0.7855, 0.0463, 0.2687], ["Si", 0.7169, 0.9379, 0.2682], ["Ge", 0.4072, 0.5745, 0.7192], ["O", 0.599, 0.5685, 0.233], ["O", 0.2611, 0.1807, 0.0937], ["Si", 0.7858, 0.6304, 0.8989], ["O", 0.3961, 0.4172, 0.1984], ["Ge", 0.4681, 0.8276, 0.7609], ["O", 0.7335, 0.5109, 0.893], ["O", 0.0949, 0.0808, 0.8973], ["O", 0.0013, 0.7768, 0.7195], ["O", 0.7909, 0.1419, 0.8144], ["O", 0.5065, 0.7411, 0.3138], ["O", 0.4465, 0.5975, 0.1219], ["O", 0.2896, 0.6872, 0.3312], ["O", 0.0123, 0.9111, 0.0018], ["O", 0.7386, 0.4299, 0.3425], ["Ge", 0.2872, 0.4489, 0.1289], ["Ge", 0.1836, 0.6167, 0.6621], ["Ge", 0.3194, 0.3553, 0.4165], ["Ge", 0.6802, 0.5549, 0.3438], ["O", 0.1679, 0.2811, 0.8861], ["O", 0.1837, 0.366, 0.1739], ["O", 0.9348, 0.4568, 0.9426], ["Ge", 0.2672, 0.2446, 0.9685], ["Si", 0.9953, 0.6699, 0.7931], ["O", 0.7946, 0.4638, 0.1292], ["Ge", 0.7974, 0.7853, 0.3511], ["O", 0.7901, 0.2474, 0.2192], ["Ge", 0.4758, 0.9556, 0.1899], ["O", 0.489, 0.4891, 0.6416], ["O", 0.1911, 0.1501, 0.6866], ["O", 0.0021, 0.9444, 0.5933], ["Ge", 0.522, 0.4738, 0.1526], ["Si", 0.7654, 0.1187, 0.5365], ["O", 0.4571, 0.1318, 0.6855], ["Ge", 0.1126, 0.183, 0.8009], ["O", 0.2363, 0.461, 0.3893], ["O", 0.3262, 0.3799, 0.9924], ["O", 0.1585, 0.6378, 0.5261], ["O", 0.455, 0.7042, 0.695], ["O", 0.2758, 0.0525, 0.4934], ["O", 0.1421, 0.9292, 0.7339], ["O", 0.9067, 0.8116, 0.4268], ["Ge", 0.5017, 0.7145, 0.1701], ["O", 0.5596, 0.1058, 0.8702], ["O", 0.3048, 0.2501, 0.3212], ["O", 0.2849, 0.5279, 0.68], ["Ge", 0.7952, 0.16, 0.9563], ["O", 0.9518, 0.9672, 0.8066], ["Ge", 0.2113, 0.1664, 0.5458], ["Ge", 0.6157, 0.7955, 0.9582], ["O", 0.1157, 0.1548, 0.2618], ["O", 0.3967, 0.0058, 0.2977], ["O", 0.78, 0.6488, 0.3496], ["Si", 0.989, 0.0117, 0.9245], ["O", 0.5548, 0.912, 0.6877], ["O", 0.5403, 0.4375, 0.0102], ["O", 0.5006, 0.0273, 0.4918], ["O", 0.0992, 0.7488, 0.1239], ["Ge", 0.8215, 0.4041, 0.8881]]}, "run_times": ["r²SCAN and HSE06 on the channel's crystal in our DFT code (8 atoms): 26 s on 16 vCPUs (Intel Xeon).", "melt, quench and vibrations of the glass with PET-MAD, 6 runs (120 atoms): 2,340 to 3,196 s each on 4 vCPUs (AMD EPYC).", "r²SCAN relaxation of the glass in our DFT code, 6 runs (120 atoms): 107 to 389 s each on 16 vCPUs (AMD EPYC, Intel Xeon).", "levels of the glass in our DFT code, once with HSE06 and twice with dielectric-dependent PBE0, 6 runs (120 atoms): 426 to 855 s each on 16 vCPUs (AMD EPYC, Intel Xeon).", "melt and quench of the insulator on the channel with PET-MAD, 10 runs (224 atoms): 963 to 1,662 s each on 16 vCPUs (AMD EPYC, Intel Xeon).", "r²SCAN relaxation of the stack in our DFT code, 10 runs (224 atoms): 125 to 294 s each on 16 vCPUs (AMD EPYC, Intel Xeon)."]}